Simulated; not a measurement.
{"formula": "K3RuO3", "space_group": "Cmcm", "property": "electric field gradients and quadrupole couplings", "method": {"name": "r²SCAN", "program": "dft", "known_error": "In our tests on 74 crystals, none a known magnet or with a U, 83 quadrupole couplings lay typically 10% from the measured ones, but small ones can be far off, and in four salts with nearly degenerate d orbitals Fe's Mössbauer splittings were mostly 1.6 to 3 times too large."}, "notes": ["The gradients are for atoms at rest. Vzz is the tensor's principal value of largest size. A coupling is the size of eQVzz/h, for the isotope's tabulated quadrupole moment Q (Stone, IAEA, INDC(NDS)-0833, 2021). A site's number counts its element's sites in the structure's order.", "The gradients are those of the magnetic state, whose order, uneven filling of the orbitals or slight distortion can give a site a gradient or an asymmetry that the structure's symmetry forbids. Where it makes a site's atoms differ, the largest is given. An NQR line leaves out the hyperfine field of that order, which would split it.", "The remaining notes are on the crystal's structure and ground state.", "r²SCAN can choose the wrong magnetic order, or give one to a crystal that really has none."], "caution": "Some of these results are doubtful; see the notes after them.", "values": {"sites": {"K1": {"Vzz_1e21_V_per_m2": -2.86, "asymmetry": 0.27, "Vzz_axis": "along c (towards a neighbouring O)", "isotope": "39K", "quadrupole_coupling_size_MHz": 4.18, "highest_NQR_line_MHz": 2.11}, "K2": {"Vzz_1e21_V_per_m2": 1.93, "asymmetry": 0.68, "Vzz_axis": "at 45° to its shortest bond (to O)", "isotope": "39K", "quadrupole_coupling_size_MHz": 2.82, "highest_NQR_line_MHz": 1.51}, "Ru": {"Vzz_1e21_V_per_m2": -20.1, "asymmetry": 0.41, "isotope": "101Ru", "quadrupole_coupling_size_MHz": 223, "highest_NQR_line_MHz": 65.0}, "O1": {"Vzz_1e21_V_per_m2": -9.81, "asymmetry": 0.7, "isotope": "17O", "quadrupole_coupling_size_MHz": 6.07, "highest_NQR_line_MHz": 1.69}, "O2": {"Vzz_1e21_V_per_m2": 4.99, "asymmetry": 0.98, "isotope": "17O", "quadrupole_coupling_size_MHz": 3.09, "highest_NQR_line_MHz": 0.82}}}, "structure": {"cell": {"a": 9.104, "b": 11.011, "c": 5.514}, "sites": [["K", "4c", 0, 0.1076, 0.25], ["K", "8g", 0.2064, 0.385, 0.25], ["Ru", "4c", 0, 0.6975, 0.25], ["O", "4c", 0, 0.8675, 0.25], ["O", "8g", 0.1827, 0.6329, 0.25]], "relaxed_in": "r²SCAN", "starting_structure": "a calculated one from the Alexandria database"}, "ground_state": {"method": "r²SCAN", "program": "dft", "energy_above_hull_meV_per_atom": 6, "magnetic_order": "antiferromagnetic"}, "notes_on_the_results": {"notes": ["Where the asymmetry is near 1, Vzz's sign and axis say little.", "The remaining notes are on the crystal's structure and ground state.", "Without a U, the gap in r²SCAN of a compound with moments on an open d shell can be several times too narrow.", "The ground state leaves out spin–orbit coupling, which is strong on Ru, and can change or remove the moments, and with them the order and any gap."]}, "run_times": {"this_property": ["r²SCAN single point with electric field gradients (14 atoms, 128 k-points, spin-polarised): 38 s on 16 vCPUs (Intel Xeon)."]}}